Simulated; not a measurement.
{"formula": "HfTaCN", "space_group": "R3m", "property": "electric field gradients and quadrupole couplings", "method": {"name": "r²SCAN", "program": "dft", "known_error": "In our tests on 74 crystals, 83 quadrupole couplings of various elements lay typically 10% from the measured ones, and within 25% four times in five, though small ones can be far off."}, "notes": ["The gradients are for atoms at rest. Vzz is the tensor's principal value of largest size. A coupling is the size of eQVzz/h, for the isotope's tabulated quadrupole moment Q (Stone, IAEA, INDC(NDS)-0833, 2021).", "Spin–orbit coupling is left out, which can move the gradients at and beside Hf and Ta. In our tests it moved some heavy elements' by next to nothing, and Bi's in Bi₂Se₃ by over half."], "caution": "Some of these results are doubtful; see the notes after them.", "structure": {"cell": {"a": 3.18, "c": 15.665}, "sites": [["Hf", "3a", 0, 0, 0], ["Ta", "3a", 0, 0, 0.4933], ["C", "3a", 0, 0, 0.7495], ["N", "3a", 0, 0, 0.245]], "relaxed_in": "r²SCAN", "starting_structure": "a calculated one from the Materials Project"}, "values": {"sites": {"Hf": {"Vzz_1e21_V_per_m2": 3.02, "asymmetry": 0.0, "isotope": "177Hf", "quadrupole_coupling_size_MHz": 246, "highest_NQR_line_MHz": 52.7}, "Ta": {"Vzz_1e21_V_per_m2": -1.8, "asymmetry": 0.0, "isotope": "181Ta", "quadrupole_coupling_size_MHz": 138, "highest_NQR_line_MHz": 29.6}, "C": {"Vzz_1e21_V_per_m2": 0.19, "asymmetry": 0.0}, "N": {"Vzz_1e21_V_per_m2": -0.49, "asymmetry": 0.0, "Vzz_axis": "along c", "isotope": "14N", "quadrupole_coupling_size_MHz": 0.24, "highest_NQR_line_MHz": 0.18}}}, "ground_state": {"method": "r²SCAN", "program": "dft", "energy_above_hull_meV_per_atom": 65, "magnetic_order": "none"}, "notes_on_the_results": {"notes": ["By Löwdin's projections, N's p orbital along the axis of Vzz holds 1.43 electrons, and the two across it 1.42 each on average. These counts move charge from anions to cations, so they compare only between sites with like neighbours, and to about 0.03 electron. In our tests an imbalance of under 0.2 electron followed the gradient poorly.", "At Hf, Ta and C, a coarser mesh of k-points may change the gradient by up to a quarter, or by 0.04 × 10²¹ V/m² where it is small."]}, "run_times": {"this_property": ["r²SCAN single point with electric field gradients (4 atoms, 23,328 k-points): 22 s on 16 vCPUs (AMD EPYC).", "r²SCAN single point with electric field gradients (4 atoms, 8,788 k-points): 38 s on 4 vCPUs (AMD EPYC).", "r²SCAN single point (4 atoms, 5,324 k-points): 24 s on 4 vCPUs (AMD EPYC).", "Together these used 10 vCPU-minutes."]}}